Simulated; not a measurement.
{"formula": "ZrTi2", "space_group": "Cmcm", "property": "plasma frequency and Fermi velocity", "method": {"name": "r²SCAN", "program": "The DFT code and BoltzTraP2 26.3.1", "known_error": "In our tests on 28 metals, its plasma frequencies missed the measured ones by 13% in the median and were mostly too high, most of all in the magnets Fe and FeSn, at 1.7 and 2.6 times the measured."}, "notes": ["BoltzTraP2 interpolated the bands from 307 irreducible k-points. The sums over the Fermi surface are at 300 K, without spin–orbit coupling. The plasma frequency is Drude's, unscreened. All electrons are taken to have one mean free path λ, which isn't calculated. Correlations that make electrons heavier are left out."], "caution": "The crystal's structure or ground state is in some doubt; see the notes after the results.", "structure": {"cell": {"a": 3.067, "b": 15.754, "c": 4.816}, "sites": [["Zr", "4c", 0, 0.1087, 0.25], ["Ti", "4c", 0, 0.444, 0.25], ["Ti", "4c", 0, 0.7783, 0.25]], "relaxed_in": "r²SCAN", "starting_structure": "a calculated one from the Open Quantum Materials Database"}, "values": {"plasma_frequency_eV": 3.36, "rms_fermi_velocity_1e5_m_per_s": 3.2, "resistivity_times_mean_free_path_1e-16_ohm_m2": 14.7, "lowest_plasma_frequency_eV": 2.72, "highest_plasma_frequency_eV": 3.78, "resistivity_times_mean_free_path_along_best_axis_1e-16_ohm_m2": 10.6, "resistivity_times_mean_free_path_along_worst_axis_1e-16_ohm_m2": 23.8}, "ground_state": {"method": "r²SCAN", "program": "dft", "energy_above_hull_meV_per_atom": 73, "magnetic_order": "none"}, "notes_on_the_results": {"notes": ["The plasma frequency is 3.78 eV along c, 3.49 along a and 2.72 along b, with a root mean square of 3.36. On their own k-mesh, these sums have 0.82 states per eV and atom at the Fermi level.", "The resistivity times λ is 10.6 × 10⁻¹⁶ Ω m² along c, 14.7 along a and 23.8 along b, with a harmonic mean of 14.7.", "The remaining notes are on the crystal's structure and ground state.", "Another structure of this formula, one from the Materials Project in space group P6/mmm, lies 40 meV per atom below the crystal."]}, "run_times": {"this_property": ["r²SCAN single point with band energies (6 atoms, 360 k-points, bands at 128 k-points): 14 s on 4 vCPUs (Intel Xeon).", "r²SCAN single point with band energies, 2 runs (6 atoms, 360 k-points): 9 s (bands at 320 k-points) and 10 s (bands at 307 k-points) on 16 vCPUs (Intel Xeon).", "BoltzTraP2, band interpolation and Boltzmann transport, 2 runs (6 atoms, 10 bands): 3 s (128 irreducible k-points) and 3 s (307 irreducible k-points) on 4 vCPUs (AMD EPYC).", "Together these used 6.4 vCPU-minutes."]}}